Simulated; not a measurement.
{"property": "binding energies and charge levels of a defect pair", "host": "wurtzite GaN", "formula": "GaN", "space_group": "P6_3mc", "defect": "Fe on a site of Ga next to Ge on a site of Ga", "symbol": "Fe_Ga–Ge_Ga", "method": "The defects' values and the gaps are calculated by DFT, and not measured. The main ones are the hybrid HSE06's, with r²SCAN's beside them where those were obtained. The program is the DFT code, a plane-wave PAW code, at 420 eV, with one mean-value k-point in each supercell. In every functional the cell is held at r²SCAN's lattice, and the host's sites and the distances between them are r²SCAN's. At each charge r²SCAN relaxed many starts in the small cell (sites, bonds made or broken, spins and random moves), and the best of those in the main cell. HSE06 then relaxed the best few at the charges that might be stable, with further starts where a carrier might settle on one atom. Charged cells have Kumagai and Oba's correction (Phys. Rev. B 89, 195205), by our own code, with the static permittivity. Band edges are the perfect crystal's in the same functional, a hybrid's from a coarse mesh plus r²SCAN's change to a fine one, and they aren't shifted to the measured gap. As a check of the size, r²SCAN's lowest structures were relaxed again in the large cell. There is no spin–orbit coupling, dispersion term or vibrational energy. Each run's spin is collinear and fixed. Open shells with no net spin were tried only on dangling bonds in a covalent crystal, or where some moments had turned over by themselves. Holes on separate anions were mostly tried only with parallel spins, so their net spin is undecided.", "known_error": "Against 60 measured levels of pairs, most of them in Si and none a deep one in an oxide, this method's HSE06 missed by 0.09 eV on average and by at most 0.42, so close levels or spins may be in the wrong order, and 14 of the 60 came out metastable or at or beyond a band's edge. Against 18 measured binding energies HSE06 missed by 0.21 eV on average and by at most 0.74, nearly always binding too strongly. Other functionals' values weren't checked against measurements. Levels in wide-gap oxides and nitrides are probably less sure, since they move with the share of exact exchange. The large cell moved about 95% of r²SCAN's levels and bindings by 0.09 eV or less, though it tends to move a layered host's further. Searching 61 defects again, with three times the random moves, found a lower state in HSE06 for 5 of them, by 0.2 to 0.5 eV, and at 7 of 183 stable charges.", "definitions": "The two parts are nearest neighbours of their kinds of site, and an interstitial lies beside its partner or on an atom beside it. A binding energy is the separate parts' energy less the pair's, so it's positive where they attract. At a fixed charge the parts share it in the cheapest way that their counted states allow, which may leave a hole (h⁺) or an electron (e⁻) to the crystal. At a given Fermi level each has its own stable charge, and electrons come and go at that level. A neutral defect is the lowest of its neutral state and its charged ones with their carriers given to the crystal, at the band's edge or self-trapped. Each charge has the lowest sites, shape and spin that were found for it, so a level may join states on unlike sites. Levels are thermodynamic. Stable charges, structures and unlabelled values are HSE06's. A level at or just beyond an edge is of a localised state, and may lie inside the real gap, above all where HSE06's is too narrow. Another functional's values are for the same charges, from its own valence band, and may lie outside its own gap. They're left out where no such state was obtained in it, or its lowest isn't counted. A state isn't counted if a carrier has over 30% of its weight spread on the far half of the atoms, so shallow, hydrogen-like levels are missing, and such a donor or acceptor shows as charged across the gap. Nor is one in which the host breaks down at an extreme charge, by joining its anions with more holes than the parts bring or by further atoms leaving their sites, though most that have a milder charge's shape do count, as do most pairs with v_O at +2. Such states weren't searched in full. A state's energy is its cell's less the perfect cell's, with its electrons exchanged at the valence band's top and no reservoir for its atoms. Its nearest atoms are in Å from its middle. An atom's moment is the spin in its share of the cell, which can be a neighbour's dangling bond's. A small v is a vacancy.", "notes_with_values_in_HSE06_unless_they_name_another_method": [], "band_gap_eV": {"HSE06": 3.2, "r2SCAN": 2.35}, "binding_energies": {"at_fixed_charge": [{"reaction": "Fe_Ga(0) + Ge_Ga(+1) → Fe_Ga–Ge_Ga(+1)", "binding_eV": {"HSE06": 0.01, "r2SCAN": 0.02, "r2SCAN_in_the_large_cell": 0.02}}, {"reaction": "Fe_Ga(-1) + Ge_Ga(+1) → Fe_Ga–Ge_Ga(0)", "binding_eV": {"HSE06": 0.55, "r2SCAN": 0.55, "r2SCAN_in_the_large_cell": 0.54}}], "by_fermi_level_in_HSE06": [{"fermi_level": "the valence band's top", "reaction": "Fe_Ga(0) + Ge_Ga(+1) → Fe_Ga–Ge_Ga(+1)", "binding_eV": {"HSE06": 0.01}}, {"fermi_level": "mid-gap", "reaction": "Fe_Ga(0) + Ge_Ga(+1) → Fe_Ga–Ge_Ga(+1)", "binding_eV": {"HSE06": 0.01}}, {"fermi_level": "the conduction band's bottom", "reaction": "Fe_Ga(-1) + Ge_Ga(+1) → Fe_Ga–Ge_Ga(0)", "binding_eV": {"HSE06": 0.55}}], "between_neutral_defects_in_HSE06": {"binding_eV": {"HSE06": 0.99}, "with_their_carriers_in_the_crystal": ["Ge_Ga(+1)"]}}, "stable_charges_in_HSE06": [1, 0], "charge_transition_levels": [{"transition": "(+1/0)", "above_valence_band_eV": {"HSE06": 2.22, "r2SCAN": 1.98, "r2SCAN_in_the_large_cell": 1.99}, "below_conduction_band_in_HSE06_eV": 0.98}], "parts_alone": {"Fe_Ga": {"stable_charges_in_HSE06": [0, -1], "charge_transition_levels": [{"transition": "(0/-1)", "above_valence_band_eV": {"HSE06": 2.75, "r2SCAN": 2.51, "r2SCAN_in_the_large_cell": 2.51}, "below_conduction_band_in_HSE06_eV": 0.45}]}, "Ge_Ga": {"stable_charges_in_HSE06": [1], "charge_transition_levels": []}}, "states": [{"method": "HSE06", "charge": 3, "stable_for_fermi_levels_eV": null, "net_spin_μB": 1, "structure": "One Fe lies on a 4-fold site of Ga, with 4 N at 1.75 to 1.86 Å. One Ge lies on a 4-fold site of Ga, with 4 N at 1.86 to 1.94 Å. Those two atoms are 3.21 Å apart. Its largest moments, in μB, are 1.19 on Fe.", "energy_eV": {"HSE06": -1206.486}, "of_which_Kumagai_Oba_correction_eV": 1.499}, {"method": "HSE06", "charge": 2, "stable_for_fermi_levels_eV": null, "net_spin_μB": 4, "structure": "One Fe lies on a 4-fold site of Ga, with 4 N at 1.91 to 1.99 Å. One Ge lies on a 4-fold site of Ga, with 4 N at 1.87 to 1.88 Å. Those two atoms are 3.20 Å apart. Its largest moments, in μB, are 3.86 on Fe, 0.15 on N and 0.13 on N.", "energy_eV": {"HSE06": -1207.721}, "of_which_Kumagai_Oba_correction_eV": 0.687}, {"method": "HSE06", "charge": 1, "stable_for_fermi_levels_eV": [0.0, 2.22], "net_spin_μB": 5, "structure": "One Fe lies on a 4-fold site of Ga, with 4 N at 1.95 to 2.01 Å. One Ge lies on a 4-fold site of Ga, with 4 N at 1.87 to 1.88 Å. Those two atoms are 3.20 Å apart. Its largest moments, in μB, are 4.13 on Fe, 0.17 on N, 0.17 on N, 0.17 on N and 0.14 on N.", "energy_eV": {"HSE06": -1208.104}, "of_which_Kumagai_Oba_correction_eV": 0.203, "nearest_atoms": ["Fe 0.00 -0.93 1.30", "Ge 0.00 0.93 -1.30", "N 1.54 1.81 -1.91", "N -1.54 1.81 -1.91", "N 0.00 0.95 0.58", "N 0.00 -0.85 -1.91", "N -1.60 -1.84 0.66", "N 1.61 -1.84 0.66", "N 0.00 -0.91 3.25"]}, {"method": "HSE06", "charge": 0, "stable_for_fermi_levels_eV": [2.22, 3.2], "net_spin_μB": 4, "structure": "One Fe lies on a 4-fold site of Ga, with 4 N at 2.02 to 2.10 Å. One Ge lies on a 4-fold site of Ga, with 4 N at 1.83 to 1.89 Å. Those two atoms are 3.22 Å apart. Its largest moments, in μB, are 3.62 on Fe.", "energy_eV": {"HSE06": -1205.883}, "of_which_Kumagai_Oba_correction_eV": 0, "nearest_atoms": ["Fe 1.61 0.02 0.00", "Ge -1.61 -0.02 0.00", "N -0.15 -0.93 -0.64", "N -1.61 1.77 -0.61", "N -3.17 -0.89 -0.61", "N -1.61 -0.01 1.89", "N 1.57 1.92 -0.67", "N 3.25 -0.97 -0.64", "N 1.59 -0.01 2.05"]}], "search": {"charges_tried": [-1, 0, 1, 2, 3, 4, 5], "r2SCAN_relaxations_in_the_small_cell": 357, "r2SCAN_relaxations_in_the_main_cell": 22, "HSE06_relaxations": 7}, "host_crystal": {"lattice": "relaxed in r²SCAN", "primitive_cell_Å": ["3.1830 0.0000 0.0000", "-1.5915 2.7566 0.0000", "0.0000 0.0000 5.1833"], "atoms_Å": ["Ga 0.0000 1.8377 0.0001", "Ga 1.5915 0.9189 2.5917", "N 0.0000 1.8377 1.9530", "N 1.5915 0.9189 4.5447"], "static_permittivity_in_r2SCAN_xx_yy_zz": [9.6, 9.6, 10.6], "supercells": {"small": {"atoms": 72, "nearest_image_Å": 9.9}, "main": {"atoms": 156, "nearest_image_Å": 12.6, "matrix": [[3, -1, 1], [-2, -3, 2], [1, -2, -2]], "k_point": [0.23, 0.27, 0.25]}, "large": {"atoms": 312, "nearest_image_Å": 16.4}}}, "run_times": ["search of many r²SCAN relaxations, four at a time, in the small cell, 10 runs (72 atoms): 870 to 3,239 s each on 16 vCPUs (AMD EPYC).", "r²SCAN relaxation, in the main cell, 27 runs: 49 to 455 s each on 8 vCPUs (AMD EPYC, Intel Xeon).", "HSE06 band edges, in the primitive cell (4 atoms): 11 s on 32 vCPUs (AMD EPYC).", "r²SCAN band edges, in the primitive cell, 2 runs (4 atoms): 6 to 9 s each on 32 vCPUs (AMD EPYC).", "HSE06 relaxation, in the main cell, 8 runs: 6 to 40 s each on one H100.", "r²SCAN relaxation, in the large cell: 58 s on 32 vCPUs (AMD EPYC).", "r²SCAN relaxation, in the large cell, 2 runs: 9 to 10 s each on one H100."]}